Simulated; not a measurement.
{"formula": "BaCaZnP2", "space_group": "Cmc2_1", "property": "phonon spectrum", "method": {"name": "harmonic phonons by finite displacements in r²SCAN+rVV10", "program": "The DFT code for the forces and phonopy 4.13 for the interpolation, with our own scripts for the force constants and sums", "known_error": "In our tests of r²SCAN on insulators without moments, the highest optical frequency at Γ, without any longitudinal shift, was typically 1.3% from the measured one (91 crystals) and the entropy at 298 K 1.2% (62), with nine in ten within about 6 and 4%, but one soft polar mode was 30% too low."}, "notes": ["The force constants are from frozen waves at 6 distinct wavevectors, on a superlattice that is at least 8 Å across.", "The LO–TO splitting is from Born charges and ε∞ found by perturbation theory with r²SCAN.", "The optical frequencies at Γ are without the shift of the longitudinal modes.", "On a superlattice under 10 Å across the displacements may be off by 5% or more, since it has few of the long waves on which they rest.", "The sums over the modes are given whether or not the crystal survives to each temperature, and leave out anharmonicity and thermal expansion.", "An instability between the calculated wavevectors could be missed, as could a weak one to a uniform strain.", "The Debye temperature is that of a Debye spectrum with the same mean frequency, and can lie far from the usual one, which rests on the sound waves.", "The dispersion's lines are in the reciprocal axes of the conventional cell, and run from Γ up to the wave that doubles the primitive cell. A point with * is interpolated, which is least sure for the lowest branches, and can make a real mode imaginary. At ζ = 0 the longitudinal modes have their shift for that direction. On a superlattice under 10 Å across, a low mode with * can be off by half or more, as one was in our test of HfVGe.", "Wavevectors q are in the reciprocal axes of the conventional cell. After ≡ comes the shortest equivalent one."], "caution": "The crystal's structure or ground state is in some doubt; see the notes after the results.", "values": {"has_imaginary_modes": false, "highest_frequency_cm-1": 323, "optical_frequencies_at_gamma_cm-1": [69, 71, 84, 86, 88, 104, 117, 118, 132, 136, 157, 158, 168, 184, 209, 214, 232, 241, 245, 247, 250, 256, 260, 267, 271, 286, 295], "highest_longitudinal_frequency_at_gamma_cm-1": 323, "frequencies_at_zone_boundary_cm-1": {"q = (1, 0, 0) ≡ (0, 1, 0)": [45, 52, 57, 62, 72, 77, 90, 97, 103, 106, 120, 123, 138, 157, 165, 166, 184, 216, 220, 231, 245, 249, 252, 255, 256, 266, 270, 274, 303, 307], "q = (1, 0, 1/2) ≡ (0, 1, 1/2)": [46, 46, 64, 64, 82, 82, 100, 100, 108, 108, 123, 123, 161, 161, 164, 164, 185, 185, 218, 218, 249, 249, 258, 258, 263, 263, 277, 277, 299, 299], "q = (0, 0, 1/2)": [48, 48, 56, 56, 68, 68, 95, 95, 103, 103, 136, 136, 161, 161, 164, 164, 182, 182, 222, 222, 247, 247, 256, 256, 259, 259, 280, 280, 297, 297], "q = (1/2, 1/2, 1/2)": [53, 53, 87, 87, 91, 91, 101, 101, 118, 118, 127, 127, 179, 179, 200, 200, 202, 202, 221, 221, 224, 224, 256, 256, 268, 268, 283, 283, 288, 288], "q = (1/2, 1/2, 0)": [69, 71, 81, 82, 94, 94, 97, 106, 117, 121, 123, 132, 165, 174, 180, 186, 204, 210, 214, 218, 220, 222, 250, 267, 267, 274, 284, 287, 291, 293]}, "dispersion_cm-1": {"(ζ, 0, 0)": {"ζ = 0": [0, 0, 0, 69, 71, 86, 87, 88, 104, 117, 118, 132, 136, 157, 158, 168, 184, 209, 214, 232, 241, 245, 247, 256, 260, 266, 271, 286, 295, 323], "ζ = 1/2*": [69, 71, 81, 82, 94, 94, 96, 106, 117, 120, 128, 129, 165, 174, 180, 186, 204, 210, 214, 218, 219, 223, 250, 267, 267, 273, 283, 288, 291, 294], "ζ = 1": [45, 52, 57, 62, 72, 77, 90, 97, 103, 106, 120, 123, 138, 157, 165, 166, 184, 216, 220, 231, 245, 249, 252, 255, 256, 266, 270, 274, 303, 307]}, "(0, ζ, 0)": {"ζ = 0": [0, 0, 0, 69, 71, 84, 86, 88, 104, 117, 118, 136, 146, 157, 158, 170, 184, 214, 225, 232, 241, 245, 247, 250, 256, 267, 270, 286, 295, 310], "ζ = 1/2*": [25, 33, 48, 66, 70, 78, 83, 94, 104, 116, 118, 134, 139, 157, 160, 169, 184, 214, 223, 231, 245, 246, 250, 251, 256, 267, 270, 280, 299, 309], "ζ = 1": [45, 52, 57, 62, 72, 77, 90, 97, 103, 106, 120, 123, 138, 157, 165, 166, 184, 216, 220, 231, 245, 249, 252, 255, 256, 266, 270, 274, 303, 307]}, "(0, 0, ζ)": {"ζ = 0": [0, 0, 0, 69, 72, 84, 86, 88, 104, 117, 124, 132, 136, 157, 158, 168, 184, 209, 232, 235, 241, 247, 250, 256, 260, 267, 271, 284, 286, 305], "ζ = 1/4*": [30, 34, 41, 66, 73, 76, 85, 89, 102, 114, 130, 134, 140, 159, 164, 170, 176, 207, 227, 228, 238, 248, 250, 257, 261, 265, 277, 283, 289, 303], "ζ = 1/2": [48, 48, 56, 56, 68, 68, 95, 95, 103, 103, 136, 136, 161, 161, 164, 164, 182, 182, 222, 222, 247, 247, 256, 256, 259, 259, 280, 280, 297, 297]}}, "density_of_states": {"bin_width_cm-1": 20, "percent_of_modes": [0, 1, 5, 7, 12, 8, 8, 2, 8, 5, 9, 5, 10, 11, 8, 2, 0]}, "mean_frequency_cm-1": 176, "mean_frequency_by_element_cm-1": {"Ba": 86, "Ca": 194, "Zn": 131, "P": 234}, "debye_temperature_of_the_mean_frequency_K": 338, "widest_gap_cm-1": 0, "zero_point_energy_meV_per_atom": 32.7, "vibrational_free_energy_meV_per_atom": {"50 K": 32, "100 K": 28, "200 K": 10, "298 K": -20, "600 K": -152, "1000 K": -387}, "vibrational_entropy_J_per_K_mol_atoms": {"50 K": 3.6, "100 K": 11.2, "200 K": 24.1, "298 K": 33.0, "600 K": 49.8, "1000 K": 62.4}, "isochoric_heat_capacity_J_per_K_mol_atoms": {"50 K": 7.0, "100 K": 15.1, "200 K": 21.5, "298 K": 23.3, "600 K": 24.5, "1000 K": 24.8}, "isochoric_specific_heat_at_298_K_J_per_g_K": 0.382, "mean_on_site_force_constant_N_per_m": {"Ba": 70, "Ca": 97, "Zn": 77, "P": 106}, "rms_displacement_along_one_axis_at_298_K_Å": {"Ba": 0.104, "Ca": 0.093, "Zn": 0.102, "P": 0.09}, "rms_displacement_along_one_axis_at_0_K_Å": {"Ba": 0.041, "Ca": 0.05, "Zn": 0.048, "P": 0.051}, "rms_displacement_by_axis_at_298_K_Å": {"Ba": {"a": 0.095, "b": 0.094, "c": 0.122}, "Ca": {"a": 0.09, "b": 0.103, "c": 0.086}, "Zn": {"a": 0.089, "b": 0.097, "c": 0.119}, "P": {"a": 0.081, "b": 0.087, "c": 0.099}}}, "structure": {"cell": {"a": 4.205, "b": 16.826, "c": 6.932}, "sites": [["Ba", "4a", 0, 0.2021, 0], ["Ca", "4a", 0, 0.0251, 0.2988], ["Zn", "4a", 0, 0.4114, 0.1404], ["P", "4a", 0, 0.1563, 0.5543], ["P", "4a", 0, 0.446, 0.5078]], "relaxed_in": "r²SCAN+rVV10", "starting_structure": "a calculated one from the Open Quantum Materials Database"}, "ground_state": {"method": "r²SCAN+rVV10", "program": "dft", "energy_above_hull_meV_per_atom": 0, "magnetic_order": "none"}, "notes_on_the_results": {"notes": ["The zone's boundary is listed only where a wave doubles the cell. The softest mode there has 42% of its kinetic energy on Zn, 25% on P, 20% on Ca and 13% on Ba, and moves the atoms mostly along c. Zn moves furthest.", "The spectrum has no gap wider than 6 cm⁻¹.", "The remaining notes are on the crystal's structure and ground state.", "At its size, the gap in r²SCAN+rVV10 is typically 20 to 40% too narrow, by our tests, and can be under half the real one."]}, "run_times": {"this_property": ["r²SCAN+rVV10 single point, 81 runs: from 16 s (10 atoms, 256 k-points) to 78 s (20 atoms, 128 k-points) on 16 vCPUs, summing to 51 min.", "r²SCAN DFPT permittivity and Born charges with their ground state (10 atoms, 135 k-points, further k-points of its own for the field's response): 64 s on 16 vCPUs (AMD EPYC).", "phonopy, phonon spectrum and thermal properties from given force constants (10 atoms): 3 s on 4 vCPUs (Intel Xeon).", "phonopy, phonon density of states from given force constants (10 atoms): 2 s on 4 vCPUs (Intel Xeon).", "phonopy, phonon dispersion from given force constants (10 atoms): 1 s on 4 vCPUs (Intel Xeon).", "Together these used 14 vCPU-hours."]}}